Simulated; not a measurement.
{"formula": "Hf2Pd2Au2InAl", "space_group": "P-4m2", "property": "electric field gradients and quadrupole couplings", "method": {"name": "r²SCAN", "program": "our DFT code", "known_error": "These runs use's own PAW data, which differ from the ground state's."}, "notes": ["The gradients are for atoms at rest. Vzz is the tensor's principal value of largest size. A coupling is the size of eQVzz/h, for the isotope's tabulated quadrupole moment Q (Stone, IAEA, INDC(NDS)-0833, 2021). A site's number counts its element's sites in the structure's order.", "Spin–orbit coupling is left out, which can move the gradients at and beside Hf, Au and In. In our tests it moved some heavy elements' by next to nothing, and Bi's in Bi₂Se₃ by over half."], "caution": "Some of these results are doubtful; see the notes after them.", "structure": {"cell": {"a": 4.589, "c": 6.703}, "sites": [["Hf", "1a", 0, 0, 0], ["Hf", "1c", 0.5, 0.5, 0.5], ["Pd", "2g", 0, 0.5, 0.2696], ["Au", "2g", 0, 0.5, 0.7375], ["In", "1b", 0.5, 0.5, 0], ["Al", "1d", 0, 0, 0.5]], "relaxed_in": "r²SCAN", "starting_structure": "a calculated one from the Open Quantum Materials Database"}, "values": {"sites": {"Hf1": {"Vzz_1e21_V_per_m2": -3.8, "asymmetry": 0.0, "isotope": "177Hf", "quadrupole_coupling_size_MHz": 310, "highest_NQR_line_MHz": 66.4}, "Hf2": {"Vzz_1e21_V_per_m2": 7.88, "asymmetry": 0.0, "isotope": "177Hf", "quadrupole_coupling_size_MHz": 642, "highest_NQR_line_MHz": 138}, "Pd": {"Vzz_1e21_V_per_m2": 2.24, "asymmetry": 0.81, "isotope": "105Pd", "quadrupole_coupling_size_MHz": 35.7, "highest_NQR_line_MHz": 9.74}, "Au": {"Vzz_1e21_V_per_m2": 4.3, "asymmetry": 0.5, "Vzz_axis": "at right angles to c", "isotope": "197Au", "quadrupole_coupling_size_MHz": 56.9, "highest_NQR_line_MHz": 29.6}, "In": {"Vzz_1e21_V_per_m2": 1.94, "asymmetry": 0.0, "isotope": "115In", "quadrupole_coupling_size_MHz": 36.2, "highest_NQR_line_MHz": 6.03}, "Al": {"Vzz_1e21_V_per_m2": 0.54, "asymmetry": 0.0, "isotope": "27Al", "quadrupole_coupling_size_MHz": 1.92, "highest_NQR_line_MHz": 0.575}}}, "ground_state": {"method": "r²SCAN", "program": "our DFT code", "energy_above_hull_meV_per_atom": 89, "magnetic_order": "none"}, "notes_on_the_results": {"notes": ["By Löwdin's projections in our DFT code, Au's d orbitals hold 9.52 electrons, and dxy + dx²−y² − (dxz + dyz)/2 − dz² is 0.00, with z along the axis of Vzz. These counts move charge from anions to cations, so they compare only between sites with like neighbours, and to about 0.03 electron. A positive imbalance makes Vzz more positive, but uneven p orbitals, which aren't counted, often outweigh it.", "The gradient at Pd is what is left of large parts that cancel. In our repeats of gradients over 0.3 × 10²¹ V/m² that passed our other checks, our DFT code's and VASP's sizes differed by over a quarter at 3 of 36 sites of Pd.", "The gradient at Au is less sure than the known error says. Those of linear gold(I) were 11 to 38% too small, and those of square-planar gold(III) up to 1.9 mm/s off, most of all where the measured one is near zero.", "At Hf1, Hf2, Pd, In and Al, a coarser mesh of k-points may change the gradient by up to a quarter, or by 0.04 × 10²¹ V/m² where it is small.", "Where the asymmetry is near 1, Vzz's sign and axis say little."]}, "run_times": {"this_property": ["Our DFT code, r²SCAN single point with electric field gradients (8 atoms, 2,704 k-points): 3.0 min on 4 vCPUs (Intel Xeon).", "Our DFT code, r²SCAN single point with electric field gradients on a coarser k-mesh as a check (8 atoms, 1,372 k-points): 1.7 min on 4 vCPUs (Intel Xeon).", "Our DFT code, r²SCAN single point (8 atoms, 640 k-points): 1.7 min on 4 vCPUs (Intel Xeon).", "Together these used 25 vCPU-minutes."]}}